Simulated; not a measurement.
{"formula": "Cs2CrSe2S", "space_group": "C2/c", "property": "magnetocrystalline anisotropy and orbital moments", "method": {"name": "r²SCAN with spin–orbit coupling, in the projected form, by second variation", "program": "dft", "known_error": "Our tests hardly cover such a crystal, and so don't give its error. r²SCAN has no unique form for spins that can tilt. On 60 random magnets with small cells, in the DFT code but with older PAW data and coarser k-meshes, the spin–orbit part in its multicollinear form, which we trust less, differed from the projected form's by a median of 21%, and had the other sign for 6. In the projected form, second variation came within 10% of self-consistent runs for 56 of the 58 of those that had both."}, "notes": ["The anisotropy is for 0 K, and includes the dipolar energy. We haven't tested the orbital moments against measurements.", "The remaining notes are on the crystal's structure and ground state.", "Without a U, the gap in r²SCAN+rVV10 of a compound with moments on an open d shell can be several times too narrow.", "r²SCAN+rVV10 can choose the wrong magnetic order, or give one to a crystal that really has none."], "caution": "Some of these results are doubtful; see the notes after them.", "values": {"anisotropy_constant_MJ_per_m3": 0.14, "anisotropy_energy_meV_per_magnetic_atom": 0.18, "easy_axis": "b", "hard_axis": "[−0.41 0 1]", "direction_is_clear_of_the_known_error": null, "spin_magnetisation_T": 0.12, "orbital_moments_μB": {"spins along b": {"Cr": -0.007, "Se": 0.01, "S": 0.008}, "spins along [203]": {"Cr": -0.013, "Se": 0.008, "S": -0.003}}}, "structure": {"cell": {"a": 12.772, "b": 8.946, "c": 6.853, "beta": 95.83}, "sites": [["Cs", "8f", 0.1519, 0.149, 0.1966], ["Cr", "4e", 0, 0.577, 0.25], ["Se", "8f", 0.1239, 0.4643, 0.4876], ["S", "4e", 0, 0.8204, 0.25]], "relaxed_in": "r²SCAN+rVV10", "starting_structure": "a calculated one, made by putting other elements into a structure from the Materials Project or the Crystallography Open Database and relaxing it with the learned potential PET-OMat"}, "ground_state": {"method": "r²SCAN+rVV10", "program": "dft", "energy_above_hull_meV_per_atom": 74, "magnetic_order": "ferromagnetic"}, "notes_on_the_results": {"notes": ["These values may be far off, even in sign, since it is an insulator whose Cr has 2 of one spin's d orbitals, and none of the other's, over 80% full.", "Spin–orbit coupling is added to the collinear state by second variation. In r²SCAN the spin moments within atomic spheres are Cr 2.06, Se −0.10, S −0.07 μB. Without spin–orbit coupling, and on a rough k-mesh, the gap is about 0.4 eV.", "The easiest direction comes out as b. Spins along [203] cost 0.175 meV per magnetic atom more, and along [−0.41 0 1], the hardest, 0.523. The barrier between the first two is K = 0.144 MJ/m³, to within about 0.002 from the k-points and their smearing. In our tests on insulators semilocal functionals have missed by as much as this K, so which direction is easiest is in some doubt.", "In meV per magnetic atom, the energy along [203] less that along b is made of +0.177 from spin–orbit coupling in second variation and −0.002 from the dipolar fields between the atoms (without a sample's shape). Half the change in each element's spin–orbit energy is Cs −0.015, Cr +0.037, Se +0.085, S +0.070. That splits what two elements cause together equally between them, and would add up to the first part if second order were exact.", "Orbital moments are means over a site's atoms, projected on orthogonalised (Löwdin) atomic orbitals, in second variation, and positive where parallel to the atom's spin.", "The anisotropy field 2|K|/M would be 3.02 T and the hardness 3.55, but no field, magnetic hardness or energy product is given as a value where μ₀M is under 0.2 T.", "The dipolar part is summed over the spin density of the run without spin–orbit coupling. It leaves out each atom's field on itself, taking an atom to be all the points that lie nearest to it. With touching spheres as the atoms, it would be −0.004 meV per magnetic atom, in place of −0.002.", "In its projected form, r²SCAN sees the spin density only along the direction that is being tested, so a tilt of the spins away from that direction has no exchange field.", "The finest k-mesh has 288 points, with a smearing of 0.05 eV. The directions are compared by their free energies at that smearing. The PAW data and the cutoff, of 528 eV, are the defaults of the DFT code."]}, "run_times": {"this_property": ["r²SCAN single point (12 atoms, 36 k-points, spin-polarised): 23 s on 4 vCPUs (Intel Xeon).", "NumPy and SciPy, dipolar sum over the spin density: 13 s on 4 vCPUs (Intel Xeon).", "r²SCAN single point with force-theorem magnetic anisotropy, continued from the converged state (12 atoms, 36 k-points, 288-point k-mesh for the non-self-consistent bands, spin-polarised): 2.2 min on 4 vCPUs (Intel Xeon).", "Together these used 11 vCPU-minutes."]}}